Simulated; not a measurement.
{"formula": "PI3", "space_group": "P6_3", "property": "orbital make-up of the electronic states", "method": {"name": "r²SCAN+rVV10, with Löwdin's projections of the states", "program": "our DFT code", "known_error": "In our tests on 61 crystals, our DFT code and VASP agreed within 0.05 eV on a centre and 1 point on a share nine times in ten, but another choice of orbitals often changes a share by 10 to 60% of itself, and typically moves a centre by 0.1 eV, or by 0.3 for an early metal's d and 0.7 for a metal's p."}, "notes": ["Our DFT code projects the states on free atoms' orbitals, made orthogonal by Löwdin's method, and our own script averages over energy, so counts and shares are approximate.", "A shell's centre is the mean energy of the middle 80% of its filled states, over all its element's atoms, and its marks are the means around their 10% and 90% points. Its count includes its share of the bonds, so a formally empty shell has one too.", "Energies are from the valence-band top, and states are counted down to −17 eV. A shell may have gaps between its marks, so its centre is a mean and needn't be a level. Weight in a distant band can pull a mark far out, and the centre too.", "The shares of the highest filled and the lowest empty state are means over any states that are degenerate with them. Those within 0.3 eV can differ, since a flatter band nearby can outweigh that state.", "The rest of the states lies in shells that aren't named, such as most elements' outer s, or in no orbital, as between the atoms.", "These states are calculated without spin–orbit coupling, which would split I 5p.", "The remaining notes are on the crystal's structure and ground state.", "A real form can lie above another if it is made at high pressure or temperature. DFT can also misrank two forms, as r²SCAN puts rutile above anatase, and hcp Co above bcc.", "In a crystal of molecules, the gap in r²SCAN+rVV10 was typically 35 to 45% narrower than by G₀W₀ in our tests.", "With spin–orbit coupling a gap in r²SCAN+rVV10 is usually too narrow, so it needn't be nearer the real one than the gap without."], "values": {"filled_shells": {"P 3p": {"electrons_per_atom": 3.0, "centre_eV": null, "lower_mark_eV": null, "upper_mark_eV": -1.2}, "I 5p": {"electrons_per_atom": 5.1, "centre_eV": -1.63, "lower_mark_eV": -4.3, "upper_mark_eV": -0.3}}, "shares_within_0.3_eV_of_the_valence_band_top_percent": {"I 5p": 83, "P 3p": 9, "the rest": 8}, "shares_within_0.3_eV_of_the_conduction_band_bottom_percent": {"I 5p": 46, "P 3p": 39, "the rest": 16}, "shares_of_the_highest_filled_state_percent": {"I 5p": 82, "P 3p": 7, "the rest": 10}, "shares_of_the_lowest_empty_state_percent": {"I 5p": 44, "P 3p": 40, "the rest": 16}}, "structure": {"cell": {"a": 7.066, "c": 7.301}, "sites": [["P", "2b", "1/3", "2/3", 0], ["I", "6c", 0.025, 0.3398, 0.8561]], "relaxed_in": "r²SCAN+rVV10", "starting_structure": "a calculated one from the Materials Project"}, "ground_state": {"method": "r²SCAN+rVV10", "program": "our DFT code", "energy_above_hull_meV_per_atom": 12, "magnetic_order": "none"}, "notes_on_the_results": {"notes": ["Part of P 3p lies far down, among the s bands, which pull its lower mark down to −10.2 eV, and can pull its centre too, which comes out at −3.95 eV, so neither is given as a value.", "The remaining notes are on the crystal's structure and ground state.", "Another structure of this formula, one built by analogy with a form of AsI₃, in space group R-3, lies 11 meV per atom below the crystal."]}, "run_times": {"this_property": ["Our DFT code, r²SCAN+rVV10 single point with density of states (8 atoms, 4×4×4 k-mesh, 648-point k-mesh for the density of states): 24 s on 16 vCPUs (AMD EPYC)."]}}